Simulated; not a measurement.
{"property": "formation energy and charge levels of a defect in a 2D semiconductor or insulator", "host": "monolayer MoS₂ (2H) under 2% biaxial compression", "formula": "MoS2", "defect": "an adatom of Ti", "symbol": "Ti_ad", "series": ["Adatoms on monolayer MoS₂ under 2% biaxial compression, with what is put in changing", "Ti_ad in monolayer MoS₂, with the biaxial strain changing"], "method": "Plane-wave PAW DFT in our DFT code, on a free-standing monolayer that repeats only in its plane, with no symmetry and no vibrations. r²SCAN+rVV10 made 114 rough relaxations in a cell of 48 sites at one k-point, from different sites, remade bonds, random moves and net spins, and from the lowest neutral shapes among 120 relaxations in the learned potential PET-MAD and in another. r²SCAN+rVV10 relaxed the lowest few at each charge in the main cell of 108 sites at Γ, and HSE06, which has no dispersion here, relaxed the lowest few of those, and each charge's shape at the next. r²SCAN+rVV10 also tried HSE06's lowest. rev-vdW-DF2 relaxed only r²SCAN+rVV10's lowest, or failing that HSE06's. Each of these three functionals has its own lattice, which is strained and held. Forces were brought under 0.025 eV/Å. The charges from −2 to +2 were tried. The screened hybrid is a single point on HSE06's structure. It is r²SCAN with a share of exact exchange that follows the sheet's calculated screening, from 6% at short range to 100% at long range. Spin–orbit coupling is only in the values that name it, which are single points with any moment along the normal. Each listed charge's lowest state in the main cell was tested by our DFT code's search for lower electronic states. A charged cell is corrected to a lone defect by our own form of the dielectric-slab correction (after Komsa and others, Phys. Rev. X 4, 031044), with r²SCAN+rVV10's static polarisabilities and the far atoms' potentials.", "lab_check_and_known_error": "This kind missed its lab check for levels, sites and ionisation energies, and passed it for the type of doping. The levels were measured by tunnelling in Mo and W dichalcogenides on substrates, while these sheets are free, and are themselves uncertain by 0.1 to 0.35 eV. With spin–orbit shifts added, HSE06's one-electron levels missed 21 measured depths by 0.30 eV on average (14% of the gap, against a mark of 10%), mostly by being shallower, and ordered 87% of clearly different pairs rightly. Its charge transition levels missed 12 by 0.29 eV (15%), the screened hybrid's by 0.27 (14%), and both ordered only 55% rightly. HSE06 had the measured type of doping in 24 of 26 cases, and the site, shape or spin in 10 of 14, some of them measured on thicker crystals, and two hosts' ionisation energies missed by 3% on average. Before doubtful measurements were set aside those were 25 of 29, 10 of 15 and, for three hosts, 6%. No formation energy was checked against a measurement. In r²SCAN+rVV10, and mostly in Mo and W dichalcogenides, a cell about twice as large moved formation energies and levels by 0.02 eV on average (under 1% of the mean energy or gap), though a shallow carrier's can move by 0.2. In that functional VASP repeated 49 formation energies to 0.02 eV on average (0.7% of their mean size), and 99 levels to under 0.01 eV (0.3% of the gap). In 59 cases from across this kind, a search with three times the starts found an HSE06 state that was over 0.1 eV lower (4% of a typical gap) at 10 of 195 charges, by up to 0.85 eV, though at none in a Mo or W dichalcogenide.", "definitions": "A defect counts as named while its guests stay near their sites and no other atom leaves its own by most of a bond. Other defects of the same atoms, such as swaps, weren't searched in full. Charge transition levels are thermodynamic, between the lowest shapes and spins found at each charge, and include the weakly screened energy of charging a sheet in vacuum. Of the band gaps, only the screened hybrid's and G₀W₀'s have that energy too, so a level just beyond another method's edge (a negative depth) can be inside a free sheet's gap. The screened hybrid's depths can be a few tenths of an eV too large, as its gap is mostly wider than G₀W₀'s and lacks spin–orbit coupling. A substrate or a dielectric would narrow the gap, and make donors and acceptors shallower. A carrier spreads over the cell if its mean weight on the outer half of the atoms is over 60% of that on all. A charge that is only such a carrier isn't counted, and a method that doesn't hold a charge has no value for its levels. A defect that is positive at mid-gap acts as a donor, and one that is negative as an acceptor, while a neutral one may still be a deep trap. There two charges are given where a level lies within 0.1 eV, and a neutral defect's spread carrier counts as given up. The screening length is 2π times the in-plane polarisability. One-electron levels are Kohn–Sham eigenvalues above that method's valence band, aligned by the far atoms with no charge correction. They're among the ten bands on either side of the last filled one, less those that spread over the cell. Without spin or spin–orbit coupling each holds two electrons. HSE06's solid reservoirs have r²SCAN+rVV10's cells, which are scaled to its own minimum unless they hold layers, chains or molecules. In a limit that is rich in one of the host's elements, the monolayer sets the other's, and no further compound is considered. A method in which the monolayer is unstable against its elements has no such limits. Heights count from the bent sheet, and nearest atoms are in Å from the defect's middle, with z along the normal. Moments are Hirshfeld's. A small v is a vacancy.", "notes": ["In HSE06 and r²SCAN+rVV10 neutral Ti_ad is metastable, since the same atoms are lower as another defect, which is described at the end. No barrier between them was calculated, and no other neutral value is of that form.", "At the charge -2, HSE06 didn't hold a further electron at the defect.", "In HSE06 the charge -1 is stable over less than 0.15 eV, which is within the method's error."], "host_values": {"lattice_constants_Å": {"HSE06": [3.087], "r²SCAN+rVV10": [3.109], "rev-vdW-DF2": [3.107]}, "bonds_in_HSE06_Å": {"Mo–S": [2.37]}, "band_gap_eV": {"HSE06": 2.5, "screened hybrid": 3.01, "r²SCAN+rVV10": 2.03, "rev-vdW-DF2": 1.81, "r²SCAN+rVV10 with spin–orbit coupling": 1.92}, "valence_band_from_the_vacuum_eV": {"HSE06": -6.28, "screened hybrid": -6.58, "r²SCAN+rVV10": -6.1, "rev-vdW-DF2": -6.07, "r²SCAN+rVV10 with spin–orbit coupling": -6.03}, "static_screening_length_in_r²SCAN+rVV10_Å": 41.1, "formation_energy_eV_per_formula_unit": {"HSE06": -2.88, "r²SCAN+rVV10": -2.73, "rev-vdW-DF2": -2.64}}, "formation_energy_when_neutral_eV": {"caution": "Some of these results are doubtful; see the notes after them.", "from hcp Ti": {"HSE06": 2.47, "r²SCAN+rVV10": 2.54, "rev-vdW-DF2": 2.72}, "notes_on_the_results": {"caution": ["At the charge 0 the same atoms were 0.8 eV lower as another defect, in HSE06, which isn't counted."]}}, "energy_released_as_the_free_neutral_atom_joins_the_sheet_eV": {"HSE06": 1.62, "r²SCAN+rVV10": 2.34, "rev-vdW-DF2": 2.68}, "charge_with_the_Fermi_level_at_mid_gap": {"HSE06": "+1", "screened hybrid": "+1", "r²SCAN+rVV10": "+1", "rev-vdW-DF2": "+1 or 0"}, "charges_stable_within_the_gap": {"HSE06": [2, 1, 0, -1], "screened hybrid": [2, 1, 0, -1]}, "charge_transition_levels": [{"transition": "(+2/+1)", "from_the_vacuum_eV": {"HSE06": -5.83, "screened hybrid": -5.97, "r²SCAN+rVV10": -6.04, "rev-vdW-DF2": -6.21, "r²SCAN+rVV10 with spin–orbit coupling": -6.04}, "above_the_valence_band_eV": {"HSE06": 0.46, "screened hybrid": 0.6, "r²SCAN+rVV10": 0.06, "rev-vdW-DF2": -0.15, "r²SCAN+rVV10 with spin–orbit coupling": -0.01}, "below_the_conduction_band_eV": {"HSE06": 2.04, "screened hybrid": 2.41, "r²SCAN+rVV10": 1.96, "rev-vdW-DF2": 1.96, "r²SCAN+rVV10 with spin–orbit coupling": 1.93}}, {"transition": "(+1/0)", "caution": "Some of these results are doubtful; see the notes after them.", "from_the_vacuum_eV": {"HSE06": -4.71, "screened hybrid": -4.81, "r²SCAN+rVV10": -4.92, "rev-vdW-DF2": -5.15, "r²SCAN+rVV10 with spin–orbit coupling": -4.92}, "above_the_valence_band_eV": {"HSE06": 1.57, "screened hybrid": 1.76, "r²SCAN+rVV10": 1.18, "rev-vdW-DF2": 0.92, "r²SCAN+rVV10 with spin–orbit coupling": 1.11}, "below_the_conduction_band_eV": {"HSE06": 0.93, "screened hybrid": 1.25, "r²SCAN+rVV10": 0.84, "rev-vdW-DF2": 0.89, "r²SCAN+rVV10 with spin–orbit coupling": 0.81}, "notes_on_the_results": {"caution": ["At the charge 0 the same atoms were 0.8 eV lower as another defect, in HSE06, which isn't counted."]}}, {"transition": "(0/-1)", "caution": "Some of these results are doubtful; see the notes after them.", "from_the_vacuum_eV": {"HSE06": -3.79, "screened hybrid": -3.92, "r²SCAN+rVV10": -4.02, "rev-vdW-DF2": -4.19, "r²SCAN+rVV10 with spin–orbit coupling": -4.03}, "above_the_valence_band_eV": {"HSE06": 2.49, "screened hybrid": 2.65, "r²SCAN+rVV10": 2.08, "rev-vdW-DF2": 1.88, "r²SCAN+rVV10 with spin–orbit coupling": 2.0}, "below_the_conduction_band_eV": {"HSE06": 0.01, "screened hybrid": 0.36, "r²SCAN+rVV10": -0.05, "rev-vdW-DF2": -0.07, "r²SCAN+rVV10 with spin–orbit coupling": -0.08}, "notes_on_the_results": {"caution": ["At the charge 0 the same atoms were 0.8 eV lower as another defect, in HSE06, which isn't counted. At the charge -1 the same atoms were 1.6 eV lower as another defect, in r²SCAN+rVV10's rough search, which isn't counted."]}}], "agreement_of_the_methods": "HSE06, r²SCAN+rVV10 and rev-vdW-DF2 agree on the sign of the formation energy from the elements, and span 0.25 eV, or 9% of the largest. HSE06, screened hybrid, r²SCAN+rVV10 and rev-vdW-DF2 agree on its charge at mid-gap, though a level lies close to there. From the vacuum, the 4 functionals' (+2/+1) levels span 0.38 eV, or 15% of HSE06's gap. From the vacuum, the 4 functionals' (+1/0) levels span 0.44 eV, or 18% of HSE06's gap. From the vacuum, the 4 functionals' (0/-1) levels span 0.40 eV, or 16% of HSE06's gap.", "states": [{"charge": 2, "method": "HSE06", "net_spin_μB": 2, "structure": "One Ti lies 1.58 Å beyond the sheet's outer plane of atoms, in line with a site of Mo along the normal, with 3 S at 2.42 Å and 1 Mo at 3.13 Å.", "largest_moments_μB": ["Ti 1.80"], "Bader_charges_e": ["Ti +1.44"], "one_electron_levels_in_the_gap_eV": {"HSE06": ["1.76: up, empty, 36% on S, 33% on Ti, 31% on Mo", "1.87 (×2): up, empty, 38% on Ti, 32% on Mo, 30% on S", "2.26: up, empty, 79% on Ti, 11% on Mo, 11% on S", "2.36 (×2): up, empty, 50% on Mo, 46% on S", "2.03: down, empty, 45% on Mo, 40% on S, 15% on Ti", "2.10 (×2): down, empty, 43% on Mo, 40% on S, 17% on Ti", "2.19 (×2): down, empty, 47% on Mo, 40% on S, 13% on Ti"], "r²SCAN+rVV10 with spin–orbit coupling": ["1.06: empty", "1.16 (×2): empty", "1.42: empty", "1.46: empty", "1.49: empty", "1.57: empty", "1.63 (×2): empty", "1.79: empty", "1.83: empty", "1.88: empty"]}, "charge_correction_eV": 3.75, "nearest_atoms": ["Ti 0.00 0.00 3.20", "S 0.00 1.83 1.63", "S 1.59 -0.92 1.63", "S -1.59 -0.92 1.63", "Mo 0.00 0.00 0.07"]}, {"charge": 1, "method": "HSE06", "net_spin_μB": 3, "structure": "One Ti lies 1.55 Å beyond the sheet's outer plane of atoms, in line with a site of Mo along the normal, with 3 S at 2.40 Å and 1 Mo at 3.10 Å.", "largest_moments_μB": ["Ti 2.13", "Mo 0.16", "Mo 0.12", "Mo 0.12", "S 0.12", "S 0.07", "S 0.07"], "Bader_charges_e": ["Ti +1.22"], "one_electron_levels_in_the_gap_eV": {"HSE06": ["0.25 (×2): up, filled, 66% on Ti, 17% on Mo, 16% on S", "1.34: up, filled, 43% on Ti, 29% on S, 28% on Mo", "2.14: up, empty, 42% on Mo, 39% on S, 19% on Ti", "2.26: up, empty, 44% on Mo, 42% on S, 14% on Ti", "2.29: down, empty, 49% on Mo, 43% on S, 8% on Ti", "2.37 (×2): down, empty, 49% on Mo, 48% on S"], "r²SCAN+rVV10 with spin–orbit coupling": ["0.55 (×2): filled", "1.11: filled", "1.55: empty", "1.61: empty", "1.75 (×2): empty", "1.80 (×2): empty", "1.86: empty", "1.91: empty"]}, "charge_correction_eV": 1.02, "nearest_atoms": ["Ti 0.00 0.00 3.17", "S 0.01 1.82 1.62", "S 1.59 -0.91 1.62", "S -1.65 -0.96 1.70", "Mo -0.01 -0.01 0.08"], "next_states_found": [{"higher_by_eV": {"HSE06": 0.23}, "net_spin_μB": 1, "structure": "One Ti lies 1.51 Å beyond the sheet's outer plane of atoms, in line with a site of Mo along the normal, with 3 S at 2.35 and 2.39 (×2) Å and 1 Mo at 3.09 Å. Its moments are opposed (a broken-symmetry state), so this isn't a true gap between multiplets."}]}, {"charge": 0, "method": "HSE06", "net_spin_μB": 4, "structure": "One Ti lies 1.49 Å beyond the sheet's outer plane of atoms, in line with a site of Mo along the normal, with 3 S at 2.34 (×2) and 2.37 Å and 1 Mo at 3.03 Å.", "largest_moments_μB": ["Ti 2.13", "Mo 0.51", "Mo 0.18", "Mo 0.17", "S 0.15", "S 0.15", "Mo 0.12"], "Bader_charges_e": ["Ti +1.18"], "one_electron_levels_in_the_gap_eV": {"HSE06": ["0.53 (×2): up, filled, 68% on Ti, 17% on S, 16% on Mo", "1.55: up, filled, 40% on Mo, 34% on S, 27% on Ti", "1.70: up, filled, 41% on Mo, 37% on S, 22% on Ti", "2.29: up, empty, 42% on Mo, 42% on S, 16% on Ti"], "r²SCAN+rVV10 with spin–orbit coupling": ["0.88: filled", "0.95: filled", "1.32: filled", "1.38: filled", "1.64: empty", "1.92: empty"]}, "nearest_atoms": ["Ti 0.00 0.00 3.11", "S -1.65 -0.91 1.72", "S 1.65 -0.91 1.72", "S 0.01 1.85 1.63", "Mo 0.00 0.02 0.08"], "next_states_found": [{"higher_by_eV": {"HSE06": 0.16}, "net_spin_μB": 2, "structure": "One Ti lies 1.51 Å beyond the sheet's outer plane of atoms, in line with a site of Mo along the normal, with 3 S at 2.37 (×2) and 2.38 Å and 1 Mo at 3.05 Å."}, {"higher_by_eV": {"HSE06": 0.4}, "net_spin_μB": 0, "structure": "One Ti lies 1.07 Å beyond the sheet's outer plane of atoms, in a hollow, with 3 S at 2.18 Å and 3 Mo at 3.15 Å."}]}, {"charge": -1, "method": "HSE06", "net_spin_μB": 5, "structure": "One Ti lies 1.45 Å beyond the sheet's outer plane of atoms, in line with a site of Mo along the normal, with 3 S at 2.32 Å and 1 Mo at 3.01 Å.", "largest_moments_μB": ["Ti 2.20", "Mo 0.80", "S 0.18", "S 0.18", "S 0.18", "Mo 0.14", "Mo 0.14"], "Bader_charges_e": ["Ti +1.09"], "one_electron_levels_in_the_gap_eV": {"HSE06": ["0.98 (×2): up, filled, 64% on Ti, 18% on Mo, 18% on S", "1.75 (×2): up, filled, 40% on Mo, 36% on S, 24% on Ti", "1.89: up, filled, 42% on Mo, 39% on S, 19% on Ti"], "r²SCAN+rVV10 with spin–orbit coupling": ["1.14 (×2): filled", "1.45 (×2): filled", "1.57: filled"]}, "charge_correction_eV": 0.68, "nearest_atoms": ["Ti 0.00 0.00 3.08", "S 0.00 1.88 1.72", "S 1.62 -0.94 1.72", "S -1.63 -0.94 1.72", "Mo 0.00 0.00 0.07"], "next_states_found": [{"higher_by_eV": {"HSE06": 0.1}, "net_spin_μB": 1, "structure": "One Ti lies 1.06 Å beyond the sheet's outer plane of atoms, in a hollow, with 3 S at 2.19 Å and 3 Mo at 3.13 Å."}, {"higher_by_eV": {"HSE06": 0.2}, "net_spin_μB": 3, "structure": "One Ti lies 1.49 Å beyond the sheet's outer plane of atoms, in line with a site of Mo along the normal, with 3 S at 2.34 (×2) and 2.36 Å and 1 Mo at 3.03 Å."}]}], "lowest_neutral_shapes_of_the_search": [{"method": "r²SCAN+rVV10, roughly, in the small cell", "above_the_lowest_eV": 0.0, "net_spin_μB": 4, "structure": "One Ti lies 1.44 Å beyond the sheet's outer plane of atoms, in line with a site of Mo along the normal, with 3 S at 2.32 Å and 1 Mo at 3.02 Å."}, {"method": "r²SCAN+rVV10, roughly, in the small cell", "above_the_lowest_eV": 0.19, "net_spin_μB": 0, "structure": "One Ti lies 1.07 Å beyond the sheet's outer plane of atoms, in a hollow, with 3 S at 2.18 Å and 3 Mo at 3.17 Å."}, {"method": "r²SCAN+rVV10, roughly, in the small cell", "above_the_lowest_eV": 0.48, "net_spin_μB": 4, "structure": "One Ti lies 1.85 Å beyond the sheet's outer plane of atoms, in a hollow, with 3 S at 2.43, 2.59 and 2.63 Å."}], "the_same_neutral_atoms_as_another_defect": {"lower_by_eV": {"HSE06": 0.77, "r²SCAN+rVV10": 0.82}, "method": "HSE06", "net_spin_μB": 0, "structure": "One S lies 2.30 Å outwards and 0.47 Å sideways from a site of S, with 1 Ti at 2.08 Å. From it, that site's other neighbours are 3 Mo at 4.05 and 4.44 (×2) Å. One Ti lies 0.62 Å outwards and 0.76 Å sideways from a site of S, with 3 S at 2.08 and 2.48 (×2) Å and 4 Mo at 2.76 (×2), 3.29 and 3.53 Å."}, "run_times": ["r²SCAN+rVV10 single point in our DFT code (48 atoms): 12 s on 4 vCPUs (AMD EPYC).", "r²SCAN+rVV10 rough relaxations of the search, up to eight in turn, in our DFT code, 20 runs (49 atoms): 185 to 8,131 s each on 4 vCPUs (AMD EPYC, AMD EPYC 9755, Intel Xeon).", "relaxations with a learned potential, and not DFT (49 atoms): 15 s on one shared H100.", "relaxations with the learned potential PET-MAD, and not DFT (49 atoms): 81 s on 16 vCPUs (Intel Xeon).", "r²SCAN+rVV10 single point in our DFT code, 6 runs (108 to 109 atoms): 25 to 183 s each on 16 vCPUs (AMD EPYC, Intel Xeon).", "r²SCAN+rVV10 relaxation in our DFT code, 15 runs (109 atoms): 42 to 444 s each on 16 vCPUs (AMD EPYC, Intel Xeon).", "HSE06 single point in our DFT code (108 atoms): 11 s on one H200.", "HSE06 relaxation in our DFT code, 13 runs (109 atoms): 13 to 44 s each on one H100.", "r²SCAN+rVV10 search for a lower electronic state in our DFT code, 7 runs (109 atoms): 107 to 2,553 s each on 16 vCPUs (AMD EPYC, Intel Xeon).", "HSE06 search for a lower electronic state in our DFT code, 6 runs (109 atoms): 30 to 81 s each on one H100.", "screened hybrid single point in our DFT code (108 atoms): 22 s on one H200.", "screened hybrid single point with a search for a lower electronic state in our DFT code, 4 runs (109 atoms): 72 to 100 s each on one H100.", "rev-vdW-DF2 single point in our DFT code (108 atoms): 20 s on 16 vCPUs (AMD EPYC).", "rev-vdW-DF2 relaxation with a search for a lower electronic state in our DFT code, 4 runs (109 atoms): 259 to 726 s each on 16 vCPUs (Intel Xeon).", "r²SCAN+rVV10 spin–orbit single point in our DFT code (108 atoms): 13 s on one H200.", "r²SCAN+rVV10 spin–orbit single point with a search for a lower electronic state in our DFT code, 4 runs (109 atoms): 25 to 43 s each on one H100."]}